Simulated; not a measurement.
{"series": "Si on Mg's site in different crystals", "what_changes": "the host, in order of its band gap", "about": "These values are gathered from the members' own records, and the series may have further members that aren't given here. A pair of members is compared in the methods that have both. The methods disagree on it if two put it in opposite orders, each by more than any stated margin, and it's otherwise too close to tell if one is within that margin. Signs are counted likewise. A percentage is null where the mean size is within the margin. Agreement between methods doesn't show that they're right.", "quantities": [{"quantity": "the donor level, at which it stops being positive, in eV below the conduction-band bottom", "methods_and_checks": ["Each member is one guest atom in a supercell at one k-point, corrected for the cell's size, and usually by a larger cell in r²SCAN, which in narrow gaps has four. With VASP its structures were searched for in PBEsol and relaxed in r²SCAN, with rVV10 where that is named. The hybrids HSE06 and DD-RSH-CAM, in our DFT code, start mainly from those and from each other's, and r²SCAN's levels are set against HSE06's band edges, so the three aren't independent. Spin–orbit coupling is left out. Where an element has several sites, members may be on different ones. A value that isn't settled is left out, and the members' own records have further doubts. On 104 measured levels r²SCAN was 14% of the gap off on average, which passed our mark. It missed on 3d metals on a site and in Ge. On 105 measured levels HSE06 was 13% of the gap off on average, which passed our mark. It missed on 3d metals on a site, on interstitials and in Ge. On 98 measured levels DD-RSH-CAM was 16% of the gap off on average, which passed our mark. It missed on 3d metals on a site, on interstitials, in Ge, on single acceptors, on interstitial hydrogen and on 3d metals. The tests of the method as it's run here weren't blind: the calculation, and our rules for which values count, were refined after results on those cases had been seen, though nothing was fitted to them. In earlier blind tests against measurement, all three passed our mark on hydrogen and missed it on single donors, and r²SCAN passed it on 3d metals and missed it on single acceptors. A level in the gap is never negative, so the tally of signs says nothing here."], "members": [{"member": "MgZn7Se8 (F-43m)", "note": "It is (+2/0) in HSE06 and DD-RSH-CAM. It isn't settled in r²SCAN.", "HSE06": 0.61, "DD-RSH-CAM": 0.95}, {"member": "MgZn3Se4 (P-43m)", "note": "It is (+2/0) in HSE06 and DD-RSH-CAM. It isn't settled in r²SCAN.", "HSE06": 0.66, "DD-RSH-CAM": 1.0}, {"member": "Mg3CdTe4 (P-43m)", "r²SCAN+rVV10": 1.21, "HSE06": 1.26, "DD-RSH-CAM": 1.55}, {"member": "MgZnSe2 (P-4m2)", "note": "It is (+2/0) in each method.", "r²SCAN+rVV10": 0.98, "HSE06": 0.89, "DD-RSH-CAM": 1.24}, {"member": "MgZnO2 (Pmc2_1)", "note": "None is counted, though there may be one, in r²SCAN. It isn't settled in HSE06 and DD-RSH-CAM."}, {"member": "MgAl2O4 (Fd-3m)", "note": "It is (+2/0) in HSE06 and DD-RSH-CAM. It isn't settled in r²SCAN.", "HSE06": 1.06, "DD-RSH-CAM": 1.54}, {"member": "MgF2 (P4_2/mnm)", "note": "It is (+2/0) in each method.", "r²SCAN": 2.93, "HSE06": 2.77, "DD-RSH-CAM": 3.76}], "agreement": {"margin": 0.05, "all methods": {"on_each_member's_sign": {"agree": 6, "disagree": 0}, "on_each_pair's_order": {"agree": 13, "disagree": 0, "too_close_to_tell": 2}}, "DD-RSH-CAM against HSE06": {"on_each_member's_sign": {"agree": 6, "disagree": 0}, "on_each_pair's_order": {"agree": 13, "disagree": 0, "too_close_to_tell": 2}, "mean_difference": 0.465, "mean_absolute_difference_as_percent_of_the_mean_size": 38.5, "mean_absolute_difference_in_changes_between_members_as_percent_of_their_mean_size": 30.8}, "r²SCAN+rVV10 against HSE06": {"on_each_member's_sign": {"agree": 2, "disagree": 0}, "on_each_pair's_order": {"agree": 1, "disagree": 0}, "mean_difference": 0.02, "mean_absolute_difference_as_percent_of_the_mean_size": 6.5, "mean_absolute_difference_in_changes_between_members_as_percent_of_their_mean_size": 37.8}}}, {"quantity": "formation energy from the elements at 0 K, with the Fermi level in mid-gap, in eV", "methods_and_checks": ["The guest comes from its element at 0 K, and any atom that it replaces returns to its own, so no compound limits their chemical potentials. The Fermi level is in the middle of HSE06's gap, and each method has its own lowest charge there. The elements have r²SCAN's structures and magnetic orders in each method, but for weak moments and moves worth under 0.05 eV, and any change that r²SCAN found in a larger supercell is added in each. Unless it's noted otherwise, the r²SCAN and rev-vdW-DF2 values are VASP's, shifted by our DFT code's difference from it on single points in r²SCAN. The HSE06 value comes from the same code and supercells as its levels, with no dispersion forces. The rev-vdW-DF2 value comes from single points in VASP on r²SCAN's structures and spins, at each charge within 0.5 eV of the lowest in r²SCAN. HSE06's and rev-vdW-DF2's formation energies haven't been checked against measurements."], "members": [{"member": "MgZn7Se8 (F-43m)", "HSE06": 2.88}, {"member": "MgZn3Se4 (P-43m)", "HSE06": 2.87}, {"member": "Mg3CdTe4 (P-43m)", "r²SCAN+rVV10": 3.56, "HSE06": 3.55, "rev-vdW-DF2": 3.18}, {"member": "MgZnSe2 (P-4m2)", "r²SCAN+rVV10": 3.19, "HSE06": 2.95, "rev-vdW-DF2": 2.84}, {"member": "MgZnO2 (Pmc2_1)", "note": "The shift of VASP's values is 0.21 eV downwards.", "r²SCAN": -1.61, "HSE06": -1.82, "rev-vdW-DF2": -1.53}, {"member": "MgAl2O4 (Fd-3m)", "r²SCAN": 0.92, "HSE06": 0.95, "rev-vdW-DF2": 0.92}, {"member": "MgF2 (P4_2/mnm)", "note": "The shift of VASP's values is 0.38 eV downwards.", "r²SCAN": 3.1, "HSE06": 2.82, "rev-vdW-DF2": 3.11}], "agreement": {"margin": 0.1, "all methods": {"on_each_member's_sign": {"agree": 5, "disagree": 0}, "on_each_pair's_order": {"agree": 8, "disagree": 1, "too_close_to_tell": 1}}, "rev-vdW-DF2 against HSE06": {"on_each_member's_sign": {"agree": 5, "disagree": 0}, "on_each_pair's_order": {"agree": 8, "disagree": 1, "too_close_to_tell": 1}, "mean_difference": 0.014, "mean_absolute_difference_as_percent_of_the_mean_size": 9.0, "mean_absolute_difference_in_changes_between_members_as_percent_of_their_mean_size": 13.5}, "r²SCAN against HSE06": {"on_each_member's_sign": {"agree": 3, "disagree": 0}, "on_each_pair's_order": {"agree": 3, "disagree": 0}, "mean_difference": 0.153, "mean_absolute_difference_as_percent_of_the_mean_size": 9.3, "mean_absolute_difference_in_changes_between_members_as_percent_of_their_mean_size": 6.7}, "r²SCAN+rVV10 against HSE06": {"on_each_member's_sign": {"agree": 2, "disagree": 0}, "on_each_pair's_order": {"agree": 1, "disagree": 0}, "mean_difference": 0.125, "mean_absolute_difference_as_percent_of_the_mean_size": 3.8, "mean_absolute_difference_in_changes_between_members_as_percent_of_their_mean_size": 38.3}}}]}